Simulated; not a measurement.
{"formula": "TlBiTe2", "space_group": "R-3m", "property": "the gap in a hybrid that is tuned to an exact condition in this crystal", "method": {"name": "an optimally tuned hybrid, starting from the crystal as relaxed in r²SCAN+rVV10", "program": "Our DFT code; Quantum ESPRESSO 7.5 and the patched development version 8.0dev_s227 for the tuning; Wannier90 4.0.3", "run_in": "an optimally tuned hybrid", "in_general": "It is a PBE-based variant of Wing et al.'s hybrid (arXiv:2012.03278). Exact exchange has a share 1/ε∞ at long range. At short range it is tuned until removing an electron from a valence Wannier function costs its level's depth. Elements beyond Ni bring spin–orbit coupling. On 16 simple solids' measured cells, ours missed measured gaps by 0.13 eV on average, 0.4 at worst, allowing for omitted zero-point motion. Quantum ESPRESSO gives the energies, Wannier90 the function, pydefect the images' term and our DFT code the bands. Our own scripts find the share and the function's level and spread, and take spin–orbit coupling and off-mesh edges from a simpler hybrid."}, "notes": ["The crystal as relaxed in r²SCAN+rVV10 was calculated, with no atom moved, in a hybrid based on PBE whose share of exact exchange changes smoothly with the distance between electrons, from one value to another, and is half-way at 1.3 Å. That distance, set by a range parameter of 0.2 per bohr, is held fixed. Quantum ESPRESSO and Wannier90 tuned the share, and our DFT code gave the bands.", "The share at short range was tuned on a Wannier function of the topmost isolated valence bands (6 per formula unit), the one whose mean level was highest in a first trial. Its centre is at Te, and its spread is 6.00 Å².", "None of the solids behind this hybrid's stated error has an element beyond Ba, so its error here may be larger."], "caution": "Some of these results are doubtful; see the notes after them.", "values": {"band_gap_by_the_optimally_tuned_hybrid_in_eV": null, "excess_of_the_least_direct_gap_over_the_band_gap_by_the_optimally_tuned_hybrid_in_eV": null, "tuned_share_of_exact_exchange_at_short_range_in_%": 20.8, "spread_of_the_Wannier_function_that_it's_tuned_on_in_Å²": 6.0}, "structure": {"cell": {"a": 4.522, "c": 23.504}, "sites": [["Tl", "3a", 0, 0, 0], ["Bi", "3b", 0, 0, 0.5], ["Te", "6c", 0, 0, 0.242]], "relaxed_in": "r²SCAN+rVV10", "starting_structure": "a calculated one from the Materials Project"}, "notes_on_the_results": {"notes": ["At long range the share is 4.3%, the inverse of the electronic permittivity, which by perturbation theory in r²SCAN is 23.3, the mean of the principal values 21.5, 24.1 and 24.1.", "In exact theory, taking an electron out of the highest filled level costs just that level's depth. A solid's bands are too spread out to show whether a hybrid obeys this, so it is asked of the function. In a cell of 28 atoms, with 0.09 eV added for the hole's periodic images, taking the electron out cost 0.03 eV more than the depth at a share of 18%, and 0.01 eV less than the depth at a share of 22%. A straight line through those gives the tuned share, 20.8%. An error of a tenth in the images' term would move that by 0.8 points.", "Band gap in the tuned hybrid, without spin–orbit coupling: 0.59 eV, direct, at Γ.", "The gap with the coupling isn't given. The coupling leaves r²SCAN with a gap of only 0.05 eV, so this calculation can't rule out that it inverts the bands, which this hybrid would misjudge."]}, "run_times": {"this_calculation": ["Our DFT code, r²SCAN DFPT permittivity and Born charges with their ground state (4 atoms, 256 k-points, 256-point k-mesh for the density and further k-points of its own for the field's response): 40 s on 16 vCPUs (Intel Xeon).", "pydefect, image-charge correction: 3 s on 4 vCPUs (Intel Xeon).", "Our DFT code, PBE-based global hybrid single point (4 atoms, 108 k-points): 17 s on 16 vCPUs (Intel Xeon).", "Our DFT code, PBE-based global hybrid single point with band energies (4 atoms, 108 k-points, bands at 2 k-points): 39 s on 16 vCPUs (Intel Xeon).", "Our DFT code, range-separated hybrid single point (4 atoms, 108 k-points): 18 s on 16 vCPUs (AMD EPYC).", "Our DFT code, r²SCAN+SOC single point with band energies (4 atoms, 108 k-points, with a search for the band edges over many further k-points): 7 s on 16 vCPUs (AMD EPYC)."]}}